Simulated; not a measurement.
{"formula": "Ba3SbN", "space_group": "P6_3/mmc", "property": "self-trapping of a carrier as a small polaron", "of": {"carrier": "hole"}, "method": {"name": "r²SCAN+rVV10 supercell at one k-point, searched from several distortions in PBEsol, with the carrier's self-interaction avoided by taking its energy from an orbital of the distorted, neutral cell and its forces from a run with a twentieth of it", "program": "VASP 6.6.1, with our DFT code for the permittivities", "known_error": "In 34 cases in oxides and halides, of which only three were free holes, it agreed with measurement on whether a carrier traps itself."}, "notes": ["A starting distortion around a single atom was calculated for N, Sb and Ba.", "The values leave out spin–orbit coupling.", "The remaining notes are on the crystal's structure and ground state.", "Without spin–orbit coupling, a narrow gap in r²SCAN+rVV10 of a compound of Sb, Te, Hg or Tl can be too wide as well as too narrow."], "caution": "The crystal's structure or ground state is in some doubt; see the notes after the results.", "values": {"trapping_energy_eV": 0.0}, "structure": {"cell": {"a": 7.529, "c": 6.627}, "sites": [["Ba", "6h", 0.8396, 0.6792, 0.25], ["Sb", "2c", "1/3", "2/3", 0.25], ["N", "2a", 0, 0, 0]], "relaxed_in": "r²SCAN+rVV10", "starting_structure": "a calculated one from the Materials Project"}, "ground_state": {"method": "r²SCAN+rVV10", "program": "our DFT code", "energy_above_hull_meV_per_atom": 0, "magnetic_order": "none"}, "notes_on_the_results": {"notes": ["The supercell has 50 atoms, and its images lie 10.0 Å apart. In that cell, at one mean-value k-point, away from Γ, VASP relaxed three starting distortions with PBEsol, in which none bound the hole, and then the likeliest of them with r²SCAN+rVV10. In r²SCAN+rVV10, at that k-point, the undistorted cell's highest filled orbital is 66% on N, 18% on Ba and 16% on Sb, counting only what lies within spheres about the atoms.", "No self-trapped hole was found. From the likeliest starting structure it spread too far to count as localised in both functionals, even when the forces that it exerts on the atoms were artificially increased. So the trapping energy is given as 0. A large polaron, wider than the cell, isn't ruled out.", "The remaining notes are on the crystal's structure and ground state.", "Learned potentials relaxed some other structures of this formula and put them higher, and DFT didn't calculate them, so one may still be lower."]}, "run_times": {"this_property": ["Our DFT code, r²SCAN single point, 2 runs (10 atoms): 8 s (36 k-points) and 11 s (150 k-points) on 4 vCPUs.", "Our DFT code, r²SCAN single point with band energies, 2 runs (10 atoms, 36 k-points): 10 s (bands at 3 k-points) and 16 s (bands at 40 k-points) on 4 vCPUs (AMD EPYC).", "Our DFT code, r²SCAN DFPT Γ-point phonons, permittivity and Born charges with their ground state (10 atoms, 80 k-points, 252-point k-mesh for the density and further k-points of its own for the field's response): 62 s on 16 vCPUs (AMD EPYC).", "pydefect, finite-size charge corrections: 3 s on 4 vCPUs (AMD EPYC)."]}}